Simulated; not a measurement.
{"formula": "Rb2KLuI6", "space_group": "Fm-3m", "property": "spin–orbit splittings at the band edges", "method": {"name": "r²SCAN with spin–orbit coupling", "program": "dft", "known_error": "In our tests on 11 semiconductors with no atom heavier than tellurium, r²SCAN's split-off energies were typically 5% under the measured ones (in Carrier and Wei, arXiv:cond-mat/0403409), while its gaps are usually too narrow, and its spin splittings have had only one test against measurement (Sakano et al., arXiv:1205.3005)."}, "notes": ["The bands, and so the gap, were made self-consistent with spin–orbit coupling, with no atom moved.", "The crystal has an inversion, which with time reversal keeps every level twofold, so no band's spins are split.", "The remaining notes are on the crystal's structure and ground state.", "The gap of a halide in r²SCAN+rVV10 is typically 25 to 35% too narrow, by our tests.", "With spin–orbit coupling a gap in r²SCAN+rVV10 is usually too narrow, so it needn't be nearer the real one than the gap without."], "values": {"r²SCAN_gap_without_the_coupling_eV": 3.95, "r²SCAN_gap_with_the_coupling_eV": 3.71, "valence_top_at": "Γ", "conduction_bottom_at": "Γ", "valence_spin_splitting_meV": 0, "valence_spin_splitting_coefficient_α_eV_Å": 0, "conduction_spin_splitting_meV": 0, "conduction_spin_splitting_coefficient_α_eV_Å": 0}, "structure": {"cell": {"a": 12.381}, "sites": [["Rb", "8c", 0.25, 0.25, 0.25], ["K", "4a", 0, 0, 0], ["Lu", "4b", 0.5, 0.5, 0.5], ["I", "24e", 0.2627, 0, 0]], "relaxed_in": "r²SCAN+rVV10", "starting_structure": "a guess, made by putting other elements into a known structure and scaling its cell"}, "ground_state": {"method": "r²SCAN+rVV10", "program": "dft", "energy_above_hull_meV_per_atom": 74, "magnetic_order": "none"}, "notes_on_the_results": {"notes": ["Without the coupling, the valence edge at Γ is a threefold level. With it, the second pair of levels there lies under 1 meV lower than the first, and the third 145 meV lower. The closest fit to one threefold level has a split-off energy of 145 meV. That doesn't count as a value, since without the coupling another level lies only 278 meV beyond it, and may be among those pairs.", "Without the coupling, the conduction edge at Γ is a threefold level. With it, the second pair of levels there lies under 1 meV higher than the first, and the third 142 meV higher. The closest fit to one threefold level has a split-off energy of 142 meV, with the reverse of the coupling's sign in p orbitals. That doesn't count as a value, since without the coupling another level lies only 100 meV beyond it, and may be among those pairs."]}, "run_times": {"this_property": ["r²SCAN single point, 2 runs (10 atoms): 8 s (3×3×3 k-mesh) and 14 s (5×5×5 k-mesh) on 4 vCPUs (Intel Xeon).", "r²SCAN single point with band energies, 2 runs (10 atoms, 3×3×3 k-mesh): 8 s (bands at 2 k-points) and 17 s (bands at 22 k-points) on 4 vCPUs (Intel Xeon).", "r²SCAN+SOC single point with band energies (10 atoms, 3×3×3 k-mesh, with a search for the band edges over many further k-points): 11 s on 16 vCPUs (Intel Xeon).", "Together these used 6.1 vCPU-minutes."]}}